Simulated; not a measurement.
{"formula": "Eu3S4", "space_group": "I-43d", "property": "the band gap in LAK, TASK, mTASK or HLE17, semilocal stand-ins for a hybrid", "method": {"name": "a meta-GGA made for gaps, starting from the crystal as relaxed in r²SCAN", "program": "VASP 6.6.1", "settings": {"functional": "TASK"}, "run_in": "TASK", "in_general": "Each meta-GGA is self-consistent on the ground state's structure and magnetic order, without spin–orbit coupling. Against measured gaps, our mean signed errors for s–p semiconductors and for insulators over 4.5 eV were: TASK +0.1 and −0.5 eV, mTASK +0.4 and +0.5, LAK −0.2 and −2.4, HLE17 −0.3 and −1.7, and r²SCAN −0.6 and −2.5. All were low for oxides with empty d shells, and TASK averaged −0.7 in oxides and fluorides. VASP gives the levels, and our own scripts find the band edges. Any check in GPAW calls Libxc through a wrapper of our own for LAK and HLE17, and makes some of its PAW files afresh.", "caveats": ["In an insulator, potentials of this kind put the f levels of Eu too near the Fermi level. So a real gap that involves them usually comes out too small, and is often missing where the shell holds electrons.", "The ground state's runs didn't search the filling of the open d or f shell, so a state of lower energy, perhaps with a gap, may have been missed."]}, "notes": ["In an insulator, potentials of this kind put the f levels of Eu too near the Fermi level. So a real gap that involves them usually comes out too small, and is often missing where the shell holds electrons."], "structure": {"cell": {"a": 8.576}, "sites": [["Eu", "12a", 0.375, 0, 0.25], ["S", "16c", 0.0724, 0.0724, 0.0724]], "relaxed_in": "r²SCAN", "starting_structure": "a measured one from the Crystallography Open Database"}, "values": {"band_gap_in_TASK_in_eV": 0, "excess_of_the_least_direct_gap_over_the_band_gap_in_TASK_in_eV": null}, "notes_on_the_results": {"notes": ["Band gap in TASK, by VASP, on the structure and in the magnetic order that r²SCAN gave: none, as the valence and conduction bands overlap, by at least 0.14 eV. It is a half-metal, with a gap of 4.22 eV in the minority spin. It keeps the ground state's symmetry and order of moments, so a gapped state with the orbitals or the charges ordered otherwise would be missed.", "Band gap in r²SCAN itself, by our DFT code in the ground state: none, as the valence and conduction bands overlap, by at least 0.14 eV.", "Moments within atomic spheres in TASK: Eu 6.52 μB (r²SCAN has 6.47), S 0.21 μB (r²SCAN has 0.19)."]}, "run_times": {"this_calculation": ["VASP, TASK ground state and band-edge search, including its r²SCAN start (14 atoms, 5×5×5 k-mesh, spin-polarised): 32 min on 16 vCPUs (AMD EPYC)."]}}